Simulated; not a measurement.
{"formula": "Cu(HSeO3)2·2H2O", "space_group": "P2_1/c", "property": "effective masses", "method": {"name": "r²SCAN+rVV10 without spin–orbit coupling or phonons, as the bare bands' conductivity masses, averaged over each edge's carriers at 300 K", "program": "The DFT code and BoltzTraP2 26.3.1", "known_error": "We have no test on magnets or on bands as narrow as its electrons' and holes', whose masses depend strongly on the functional, and whose real carriers often hop as small polarons."}, "notes": ["The layers lie in the bc plane.", "A carrier's mass is the harmonic mean over directions.", "The distance to the next band is the least at one k-point, among the states within 0.1 eV of the edge.", "The moments are held in their order, which a real crystal may have lost at 300 K. Another order, even of nearly the same energy, can halve or double a heavy mass.", "Values are capped at 50 mₑ. A heavier mass is only rough, and the interpolation's noise can make it far too light.", "Coordinates of k are in the reciprocal axes of the conventional cell.", "The remaining notes are on the crystal's structure and ground state.", "Without a U, the gap in r²SCAN+rVV10 of a compound with moments on an open d shell can be several times too narrow.", "r²SCAN+rVV10 can choose the wrong magnetic order, or give one to a crystal that really has none."], "caution": "Some of these results are doubtful; see the notes after them.", "values": {"electron_mass_mₑ": "over 50", "electron_masses_by_direction_mₑ": {"along c": 20, "along b": "over 50", "normal to the bc plane": "over 50"}, "electron_mass_within_layers_mₑ": 36, "electron_density_of_states_mass_mₑ": 24, "effective_density_of_conduction_states_at_300_K_per_cm3": 2.9e+21, "conduction_bottom_at": "near k = (0.18, 0.22, −0.49)", "distance_to_the_next_conduction_band_of_its_spin_eV": 1.88, "hole_mass_mₑ": 18, "hole_masses_by_direction_mₑ": {"along b": 13, "at 2° from the normal to the ab plane": 16, "at 2° from a": 34}, "hole_mass_within_layers_mₑ": 14, "hole_density_of_states_mass_mₑ": 9.0, "effective_density_of_valence_states_at_300_K_per_cm3": 6.8e+20, "valence_top_at": "Γ", "distance_to_the_next_valence_band_of_its_spin_eV": 0.01}, "structure": {"cell": {"a": 6.176, "b": 6.095, "c": 9.068, "beta": 91.03}, "sites": [["Cu", "2a", 0, 0, 0], ["H", "4e", 0.2288, 0.0397, 0.4651], ["H", "4e", 0.3533, 0.199, 0.5719], ["H", "4e", 0.4109, 0.2309, 0.8375], ["Se", "4e", 0.2389, 0.7263, 0.2413], ["O", "4e", 0.1045, 0.5399, 0.6996], ["O", "4e", 0.208, 0.7215, 0.4264], ["O", "4e", 0.2753, 0.1917, 0.477], ["O", "4e", 0.5085, 0.668, 0.7488]], "relaxed_in": "r²SCAN+rVV10", "starting_structure": "a calculated one from the Materials Project"}, "ground_state": {"method": "r²SCAN+rVV10", "program": "dft", "energy_above_hull_meV_per_atom": 0, "magnetic_order": "antiferromagnetic"}, "notes_on_the_results": {"notes": ["The conduction band comes within 0.02 eV of its bottom at a point near k = (0.22, 0.21, −0.49) too.", "Electrons, whose edge lies at a point near k = (0.18, 0.22, −0.49): 20.2 mₑ along c, 150 along b and 460 normal to the bc plane, with a harmonic mean of 51. Within the layers the mass runs from 20.2 mₑ along c to 150 along b, with a harmonic mean of 35.5, or 28.8 with the heavier counted as 50. Their band comes within 0.02 eV of that edge at a point near k = (0.22, 0.21, −0.49). Their density-of-states mass, with all bands and valleys, is 23.7 mₑ. At the edge's own wavevector, the next band of its spin lies 2.34 eV higher. Among the states within 0.1 eV of the edge, that vertical distance falls to about 1.88 eV.", "HSE06 puts the conduction bottom at zone-boundary point k = (0, 0, 0.5), so the electrons' masses may differ from these.", "The gap of these bands, 1.90 eV, is well under HSE06's, 4.05, but HSE06 can overstate the gaps of such compounds, so either may be the nearer."]}, "run_times": {"this_property": ["r²SCAN+rVV10 single point with band energies, 5 runs (34 atoms, 120 k-points, spin-polarised): from 28 s (bands at 1 k-point) to 92 s (bands at 320 k-points) on 16 vCPUs (AMD EPYC), summing to 5.1 min.", "BoltzTraP2, band interpolation and Boltzmann transport (34 atoms, 8 bands, 346 irreducible k-points): 4 s on 4 vCPUs (Intel Xeon).", "Together these used 82 vCPU-minutes."]}}